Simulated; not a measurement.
{"material": "Fm-3m CoSi₂(110) on P6/mmm MgB₂(10-11)", "family": "joints between two conductors", "design": {"substrate": "MgB2", "film": "CoSi2", "fit": 1}, "method": "One abrupt interface between two stoichiometric slabs in vacuum, at 0 K, with the film strained to the substrate. Indices are on the axes of each space group's standard setting. Each crystal was relaxed beforehand in r²SCAN+rVV10 in VASP. The learned potential PET-MAD ranked its faces and endings, and with D3 chose the arrangement, and but for magnetic metals and some other magnets set the film's thinning and inner displacements and each slab's far face, which DFT holds as they are. r²SCAN+rVV10 in our DFT code (PAW, 480 eV, dipole correction) relaxed up to 6 Å on each side of the interface, and the same atoms of each slab alone, for up to three pairs of endings. The values are those of the pair with the highest work of separation less the cost of its two cuts, which is the potential's less what the bare slabs gain in DFT.", "check_against_measurements": {"summary": "The works were compared with published values for 30 pairs. The 6 pairs of solid elements, whose values rest on estimated surface energies, were 0.27 J/m² off (root mean square), but the 24 of a metal on a carbide, nitride or boride, mostly measured as liquid drops and then raised by 28% (the median by which the solid metals' calculated surface energies exceed their liquids' measured surface tensions), were 1.3 J/m² too high on average, and their differences hardly beat predicting none (1.15 against 1.26 J/m²). The work functions of 41 faces, nearly all of elements, were 0.31 eV off, and 0.11 eV too low on average. Works between other compounds, and the distance, are unchecked. About a fifth of the library was added after this comparison: most of its magnets, ordered alloys and semimetals, every crystal of over 24 atoms, and those with Pr, Nd or a noble gas.", "properties": {"work of separation": {"bar": "missed, with an error in a change of 1.18 J/m², against a bar of 0.45 and 1.44 for predicting no change", "least_change_taken_as_resolved": "1.45 J/m²"}, "contact potential": {"bar": "missed, with an error in a change of 0.41 eV, against a bar of 0.30 and 0.82 for predicting no change", "least_change_taken_as_resolved": "0.45 eV"}}}, "warnings": ["Nothing tests how far the two crystals would react in time, or whether this interface could be grown. Other faces, endings or oxygen contents can give very different values."], "substrate": {"formula": "MgB2", "space_group": "P6/mmm", "lattice_lengths_A": [3.068, 3.068, 3.491], "face": "(10-11)", "cells_in_the_ending": 1, "outer_planes_before_relaxing": "B, Mg at 0.4 Å, B at 0.7 Å, B at 2.1 Å", "on_the_relaxed_bare_face": "each element's outermost atom lies at a depth of 0.0 Å for B and 0.2 Å for Mg", "bare_work_function_eV": 3.62}, "film": {"formula": "CoSi2", "space_group": "Fm-3m", "lattice_lengths_A": [5.308, 5.308, 5.308], "face": "(110)", "cells_in_the_ending": 1, "outer_planes_before_relaxing": "CoSi₂, CoSi₂ at 1.9 Å", "on_the_relaxed_bare_face": "each element's outermost atom lies at a depth of 0.0 Å for Co and 0.1 Å for Si", "note": "The lattice lengths are the unstrained crystal's, and the bare levels the strained film's.", "bare_work_function_eV": 4.99}, "fit": "4 cells of CoSi₂(110) on 6 of MgB₂(10-11), with [1-11] along [1-210], in 80.7 Å² and 192 atoms; the film is strained by +1.2% and +0.1% in the plane and −0.6% along its normal", "values": {"work_of_separation_J_per_m2": 2.86, "shortest_distance_across_A": 2.11, "contact_potential_eV": 1.38}, "standard_errors": {}, "definitions": {"work_of_separation_J_per_m2": "The energy to part the interface into two relaxed slabs, with the film still strained.", "shortest_distance_across_A": "The shortest distance between an atom of the substrate and one of the film.", "contact_potential_eV": "The film's work function less the substrate's, on the bare faces that join."}, "search": ["the learned potential PET-MAD, with D3's dispersion, relaxed 32 placings, and has a work of separation of 3.08 J/m² for this one", "MgB₂ ends, before relaxing and in one cell of its face, in B, Mg at 0.4 Å, B at 0.7 Å, B at 2.1 Å", "CoSi₂ ends, before relaxing and in one cell of its face, in CoSi₂, CoSi₂ at 1.9 Å"], "other_endings": [], "bonding": "shortest distance across 2.11 Å (Co–B, the film's atom first); contacts within 1.17 times their covalent radii and 0.7 Å of both atoms' shortest: Co–B 8.7 per nm² at 2.11–2.36 Å, Si–B 9.9 per nm² at 2.14–2.24 Å, Co–Mg 6.2 per nm² at 2.46–2.81 Å, Si–Mg 9.9 per nm² at 2.55–2.75 Å", "structure": {"cell_A": [[-9.203, 0.0, 0.0], [-3.068, -8.774, 0.0], [0.0, 0.0, 38.4]], "symbols": "B Mg B B Mg B B Mg B B Mg B B Mg B B Mg B B Mg B B Mg B B Mg B B Mg B B Mg B B Mg B B Mg B B Mg B B Mg B B Mg B B Mg B B Mg B B Mg B B Mg B B Mg B B Mg B B Mg B B Mg B B Mg B B Mg B B Mg B B Mg B B Mg B B Mg B B Mg B B Mg B B Mg B B Mg B B Mg B B Mg B Co Si Si Co Si Si Co Si Si Co Si Si Co Si Si Co Si Si Co Si Si Co Si Si Co Si Si Co Si Si Co Si Si Co Si Si Co Si Si Co Si Si Co Si Si Co Si Si Co Si Si Co Si Si Co Si Si Co Si Si Co Si Si Co Si Si Co Si Si Co Si Si Co Si Si Co Si Si Co Si Si Co Si Si", "substrate_atoms": 108, "positions_from_the_learned_potential_A": [[-7.67, -1.58, 7.29], [-6.14, -3.57, 7.42], [-6.13, -1.13, 7.63], [-6.13, -0.05, 9.21], [-7.67, -2.03, 9.65], [-6.14, -3.97, 9.89], [-6.13, -2.91, 11.32], [-6.14, -0.43, 11.68], [-7.67, -2.36, 12.01], [-7.67, -1.29, 13.42], [-6.13, -3.22, 13.73], [-6.14, -0.74, 14.1], [-7.67, -4.07, 15.45], [-7.67, -1.62, 15.81], [-6.14, -3.52, 16.13], [-6.15, -2.51, 17.53], [-7.69, -4.39, 17.76], [-7.65, -2.05, 18.27], [-4.6, -1.58, 7.29], [-3.07, -3.57, 7.42], [-3.07, -1.13, 7.63], [-3.07, -0.05, 9.21], [-4.6, -2.03, 9.65], [-3.07, -3.97, 9.89], [-3.07, -2.91, 11.32], [-3.07, -0.43, 11.68], [-4.6, -2.36, 12.01], [-4.6, -1.29, 13.42], [-3.06, -3.21, 13.76], [-3.06, -0.75, 14.12], [-4.59, -4.05, 15.46], [-4.61, -1.63, 15.83], [-3.05, -3.53, 16.23], [-3.03, -2.47, 17.8], [-4.66, -4.32, 17.72], [-4.68, -2.04, 18.33], [-9.2, -5.97, 7.29], [-7.67, -7.95, 7.42], [-7.67, -5.52, 7.63], [-7.67, -4.44, 9.21], [-9.2, -6.42, 9.65], [-7.67, -8.36, 9.89], [-7.67, -7.29, 11.32], [-7.67, -4.82, 11.68], [-9.2, -6.75, 12.01], [-9.2, -5.68, 13.42], [-7.67, -7.61, 13.75], [-7.67, -5.16, 14.1], [-9.21, -8.43, 15.49], [-9.2, -6.02, 15.84], [-7.65, -7.94, 16.18], [-7.69, -6.91, 17.63], [-6.18, -0.09, 17.78], [-9.15, -6.51, 18.33], [-1.53, -1.58, 7.29], [-9.21, -3.57, 7.42], [-9.2, -1.13, 7.63], [-9.2, -0.05, 9.21], [-1.54, -2.03, 9.65], [-9.2, -3.97, 9.89], [-9.2, -2.91, 11.32], [-9.2, -0.43, 11.68], [-1.53, -2.36, 12.01], [-1.53, -1.29, 13.42], [-9.21, -3.21, 13.75], [-9.21, -0.73, 14.12], [-1.54, -4.05, 15.49], [-1.53, -1.6, 15.85], [-9.2, -3.53, 16.15], [-9.18, -2.47, 17.53], [-10.64, -4.42, 17.81], [-1.46, -1.93, 18.27], [-6.13, -5.97, 7.29], [-4.61, -7.95, 7.42], [-4.6, -5.52, 7.63], [-4.6, -4.44, 9.21], [-6.14, -6.42, 9.65], [-4.6, -8.36, 9.89], [-4.6, -7.29, 11.32], [-4.6, -4.82, 11.68], [-6.14, -6.75, 12.01], [-6.14, -5.68, 13.42], [-4.6, -7.6, 13.77], [-4.59, -5.14, 14.1], [-6.12, -8.45, 15.54], [-6.14, -6.02, 15.83], [-4.61, -7.9, 16.28], [-4.6, -6.82, 17.82], [-3.11, -0.08, 17.92], [-6.22, -6.36, 18.45], [-3.07, -5.97, 7.29], [-10.74, -7.95, 7.42], [-10.74, -5.52, 7.63], [-10.74, -4.44, 9.21], [-3.07, -6.42, 9.65], [-10.74, -8.36, 9.89], [-10.74, -7.29, 11.32], [-10.74, -4.82, 11.68], [-3.07, -6.75, 12.01], [-3.07, -5.68, 13.42], [-10.75, -7.6, 13.77], [-10.74, -5.14, 14.11], [-3.08, -8.42, 15.55], [-3.07, -5.98, 15.86], [-10.75, -7.89, 16.22], [-10.75, -6.85, 17.76], [-12.22, -8.74, 17.93], [-3.08, -6.28, 18.37], [-7.72, -7.53, 31.11], [-6.92, -5.4, 31.04], [-8.53, -3.07, 31.05], [-7.73, -4.23, 29.27], [-10.03, -4.24, 29.28], [-8.49, -6.42, 29.28], [-7.73, -7.53, 27.42], [-6.96, -5.34, 27.4], [-8.49, -3.13, 27.4], [-7.72, -4.23, 25.55], [-10.02, -4.24, 25.55], [-8.49, -6.42, 25.55], [-7.74, -7.52, 23.66], [-6.96, -5.34, 23.7], [-8.48, -3.12, 23.71], [-7.71, -4.2, 21.82], [-10.02, -4.22, 21.84], [-8.49, -6.42, 21.81], [-7.71, -7.4, 19.74], [-6.9, -5.31, 20.15], [-8.5, -3.03, 19.99], [-4.66, -5.33, 31.11], [-3.85, -3.2, 31.04], [-5.46, -0.88, 31.05], [-4.66, -2.04, 29.27], [-6.96, -2.04, 29.28], [-5.42, -4.23, 29.28], [-4.66, -5.33, 27.42], [-3.89, -3.15, 27.4], [-5.42, -0.93, 27.4], [-4.66, -2.04, 25.55], [-6.96, -2.05, 25.55], [-5.42, -4.22, 25.55], [-4.65, -5.34, 23.67], [-3.88, -3.15, 23.72], [-5.43, -0.93, 23.71], [-4.66, -2.06, 21.84], [-6.96, -2.01, 21.85], [-5.39, -4.25, 21.83], [-4.65, -5.54, 19.84], [-3.96, -3.16, 20.0], [-5.37, -0.96, 20.04], [-1.59, -3.14, 31.11], [-0.79, -1.01, 31.04], [-5.46, -7.46, 31.05], [-4.66, -8.62, 29.27], [-6.96, -8.63, 29.28], [-2.35, -2.04, 29.28], [-1.59, -3.14, 27.42], [-0.82, -0.96, 27.4], [-5.42, -7.51, 27.4], [-4.66, -8.62, 25.55], [-6.96, -8.63, 25.55], [-2.35, -2.03, 25.55], [-1.58, -3.14, 23.7], [-0.82, -0.97, 23.73], [-5.44, -7.5, 23.73], [-4.7, -8.64, 21.88], [-7.02, -8.62, 21.82], [-2.37, -2.06, 21.87], [-1.67, -3.14, 19.97], [-0.85, -1.01, 20.1], [-5.45, -7.59, 20.14], [-7.72, -0.94, 31.11], [-9.99, -7.59, 31.04], [-2.39, -5.26, 31.05], [-10.79, -6.43, 29.27], [-3.9, -6.43, 29.28], [-11.55, -8.62, 29.28], [-7.73, -0.95, 27.42], [-10.03, -7.54, 27.4], [-2.36, -5.32, 27.4], [-10.79, -6.43, 25.55], [-3.89, -6.44, 25.55], [-11.56, -8.61, 25.55], [-7.73, -0.94, 23.71], [-10.04, -7.53, 23.7], [-2.34, -5.32, 23.7], [-10.78, -6.41, 21.8], [-3.88, -6.46, 21.87], [-11.56, -8.61, 21.88], [-7.69, -0.87, 20.01], [-10.05, -7.5, 19.98], [-2.44, -5.26, 20.12]], "relaxed_positions_A": [[-7.67, -1.58, 7.29], [-6.14, -3.57, 7.42], [-6.13, -1.13, 7.63], [-6.13, -0.05, 9.21], [-7.67, -2.03, 9.65], [-6.14, -3.97, 9.89], [-6.13, -2.91, 11.32], [-6.14, -0.43, 11.68], [-7.67, -2.36, 12.01], [-7.67, -1.29, 13.42], [-6.13, -3.23, 13.76], [-6.14, -0.76, 14.12], [-7.67, -4.1, 15.51], [-7.67, -1.63, 15.85], [-6.14, -3.56, 16.2], [-6.15, -2.51, 17.62], [-7.68, -4.39, 17.84], [-7.66, -2.04, 18.35], [-4.6, -1.58, 7.29], [-3.07, -3.57, 7.42], [-3.07, -1.13, 7.63], [-3.07, -0.05, 9.21], [-4.6, -2.03, 9.65], [-3.07, -3.97, 9.89], [-3.07, -2.91, 11.32], [-3.07, -0.43, 11.68], [-4.6, -2.36, 12.01], [-4.6, -1.29, 13.42], [-3.06, -3.22, 13.78], [-3.07, -0.76, 14.13], [-4.59, -4.08, 15.53], [-4.61, -1.64, 15.87], [-3.06, -3.56, 16.27], [-3.04, -2.45, 17.83], [-4.65, -4.33, 17.82], [-4.68, -2.03, 18.41], [-9.2, -5.97, 7.29], [-7.67, -7.95, 7.42], [-7.67, -5.52, 7.63], [-7.67, -4.44, 9.21], [-9.2, -6.42, 9.65], [-7.67, -8.36, 9.89], [-7.67, -7.29, 11.32], [-7.67, -4.82, 11.68], [-9.2, -6.75, 12.01], [-9.2, -5.68, 13.42], [-7.66, -7.61, 13.78], [-7.67, -5.17, 14.12], [-9.2, -8.45, 15.56], [-9.2, -6.01, 15.87], [-7.66, -7.96, 16.25], [-7.68, -6.92, 17.71], [-6.19, -0.1, 17.89], [-9.15, -6.53, 18.41], [-1.53, -1.58, 7.29], [-9.21, -3.57, 7.42], [-9.2, -1.13, 7.63], [-9.2, -0.05, 9.21], [-1.54, -2.03, 9.65], [-9.2, -3.97, 9.89], [-9.2, -2.91, 11.32], [-9.2, -0.43, 11.68], [-1.53, -2.36, 12.01], [-1.53, -1.29, 13.42], [-9.21, -3.22, 13.77], [-9.2, -0.76, 14.13], [-1.54, -4.07, 15.53], [-1.53, -1.61, 15.88], [-9.21, -3.56, 16.21], [-9.2, -2.48, 17.62], [-10.67, -4.38, 17.88], [-1.48, -1.95, 18.34], [-6.13, -5.97, 7.29], [-4.61, -7.95, 7.42], [-4.6, -5.52, 7.63], [-4.6, -4.44, 9.21], [-6.14, -6.42, 9.65], [-4.6, -8.36, 9.89], [-4.6, -7.29, 11.32], [-4.6, -4.82, 11.68], [-6.14, -6.75, 12.01], [-6.14, -5.68, 13.42], [-4.6, -7.61, 13.79], [-4.6, -5.15, 14.12], [-6.13, -8.46, 15.59], [-6.14, -6.02, 15.87], [-4.61, -7.92, 16.31], [-4.59, -6.85, 17.83], [-3.11, -0.09, 18.01], [-6.21, -6.38, 18.52], [-3.07, -5.97, 7.29], [-10.74, -7.95, 7.42], [-10.74, -5.52, 7.63], [-10.74, -4.44, 9.21], [-3.07, -6.42, 9.65], [-10.74, -8.36, 9.89], [-10.74, -7.29, 11.32], [-10.74, -4.82, 11.68], [-3.07, -6.75, 12.01], [-3.07, -5.68, 13.42], [-10.74, -7.6, 13.78], [-10.74, -5.15, 14.12], [-3.07, -8.42, 15.61], [-3.07, -5.98, 15.88], [-10.73, -7.92, 16.26], [-10.75, -6.83, 17.85], [-12.2, -8.75, 18.01], [-3.09, -6.31, 18.45], [-7.73, -7.5, 31.27], [-6.93, -5.38, 31.21], [-8.53, -3.05, 31.21], [-7.73, -4.21, 29.43], [-10.04, -4.22, 29.44], [-8.49, -6.4, 29.44], [-7.73, -7.5, 27.59], [-6.97, -5.32, 27.56], [-8.5, -3.1, 27.56], [-7.73, -4.21, 25.72], [-10.03, -4.22, 25.72], [-8.5, -6.4, 25.72], [-7.74, -7.49, 23.81], [-6.97, -5.3, 23.84], [-8.49, -3.11, 23.83], [-7.72, -4.19, 21.93], [-10.03, -4.19, 21.97], [-8.48, -6.42, 21.93], [-7.71, -7.4, 19.86], [-6.89, -5.28, 20.24], [-8.5, -3.02, 20.08], [-4.66, -5.31, 31.27], [-3.86, -3.18, 31.21], [-5.46, -0.86, 31.21], [-4.66, -2.02, 29.43], [-6.97, -2.02, 29.44], [-5.42, -4.21, 29.44], [-4.67, -5.31, 27.59], [-3.9, -3.13, 27.56], [-5.43, -0.91, 27.56], [-4.66, -2.02, 25.72], [-6.96, -2.03, 25.72], [-5.43, -4.2, 25.72], [-4.66, -5.32, 23.83], [-3.9, -3.12, 23.86], [-5.42, -0.92, 23.85], [-4.65, -2.04, 21.98], [-6.97, -1.98, 21.98], [-5.38, -4.24, 21.96], [-4.66, -5.48, 20.0], [-3.96, -3.14, 20.12], [-5.36, -0.96, 20.14], [-1.59, -3.12, 31.27], [-0.79, -0.99, 31.21], [-5.46, -7.44, 31.21], [-4.66, -8.6, 29.43], [-6.97, -8.6, 29.44], [-2.36, -2.01, 29.44], [-1.6, -3.12, 27.59], [-0.83, -0.94, 27.56], [-5.43, -7.49, 27.56], [-4.66, -8.6, 25.72], [-6.96, -8.61, 25.72], [-2.36, -2.01, 25.72], [-1.59, -3.12, 23.84], [-0.83, -0.94, 23.86], [-5.43, -7.5, 23.86], [-4.68, -8.63, 22.0], [-7.02, -8.59, 21.93], [-2.36, -2.05, 21.98], [-1.65, -3.15, 20.08], [-0.86, -0.99, 20.18], [-5.43, -7.57, 20.25], [-7.73, -0.92, 31.27], [-9.99, -7.57, 31.21], [-2.4, -5.24, 31.21], [-10.8, -6.41, 29.43], [-3.9, -6.41, 29.44], [-11.56, -8.6, 29.44], [-7.73, -0.92, 27.59], [-10.03, -7.52, 27.56], [-2.36, -5.3, 27.56], [-10.8, -6.41, 25.72], [-3.9, -6.42, 25.72], [-11.56, -8.59, 25.72], [-7.72, -0.92, 23.86], [-10.04, -7.5, 23.82], [-2.34, -5.31, 23.84], [-10.78, -6.4, 21.92], [-3.89, -6.43, 22.0], [-11.55, -8.61, 21.99], [-7.69, -0.88, 20.11], [-10.06, -7.49, 20.1], [-2.44, -5.27, 20.21]], "largest_force_eV_per_A": 0.014}, "run_times": ["structure search with the learned potential PET-MAD and D3 (192 atoms): 416 s on 16 vCPUs (AMD EPYC).", "r²SCAN+rVV10 relaxation of a slab in our DFT code, 3 runs (84 to 192 atoms): 90 to 542 s each on 16 vCPUs (Intel Xeon).", "r²SCAN+rVV10 single point of a slab in our DFT code, 3 runs (84 to 192 atoms): 87 to 311 s each on 16 vCPUs (Intel Xeon)."]}